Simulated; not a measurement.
{"formula": "K2SO4", "space_group": "Pnma", "property": "the elastic constants, and the bulk, shear and Young's moduli", "method": {"name": "small strains, starting from the crystal as relaxed in PBEsol", "program": "our DFT code", "run_in": "PBEsol", "as_run": ["Our DFT code strained the relaxed crystal, in PBEsol."], "in_general": "The cell is strained slightly along each independent direction, its atoms are relaxed, and the elastic constants are read from the stresses, in the ground state's own method and magnetic order. The moduli are Hill's means for a dense polycrystal at 0 K. They say how a perfect crystal gives at first, and nothing of when it yields or breaks. Our DFT code, VASP or ABINIT gives the forces and stresses, and our own scripts fit the constants to them. Outside our DFT code they also relax the atoms, and they correct VASP's stress for its cutoff."}, "notes": ["Our DFT code strained the relaxed crystal, in PBEsol."], "values": {"bulk_modulus_in_GPa": 31, "shear_modulus_in_GPa": 15, "Young's_modulus_in_GPa": 39}, "structure": {"cell": {"a": 7.451, "b": 5.747, "c": 10.052}, "sites": [["K", "4c", 0.009, 0.25, 0.2012], ["K", "4c", 0.3291, 0.25, 0.9129], ["S", "4c", 0.2687, 0.25, 0.5803], ["O", "4c", 0.1993, 0.25, 0.4404], ["O", "4c", 0.4679, 0.25, 0.5811], ["O", "8d", 0.2002, 0.0378, 0.6496]], "relaxed_in": "PBEsol", "starting_structure": "a measured one from the Crystallography Open Database"}, "notes_on_the_results": {"notes": ["Elastic constants in GPa (atoms relaxed under strains of about 1%, x along a and y in the plane of a and b): C₁₁ = 56.1, C₁₂ = 21.0, C₁₃ = 19.5, C₂₂ = 49.9, C₂₃ = 18.3, C₃₃ = 52.6, C₄₄ = 9.2, C₅₅ = 18.5, C₆₆ = 18.4.", "A polycrystal, by Hill's mean: bulk modulus 30.6 GPa, shear modulus 15.3 GPa, Young's modulus 39.4 GPa, Poisson's ratio 0.29."]}, "run_times": {"this_calculation": ["Our DFT code, PBEsol relaxation in a fixed cell for the elastic constants, 7 runs (28 atoms, 54 k-points): from 7 s (2 steps) to 41 s (6 steps) on 16 vCPUs, summing to 3.3 min."]}}